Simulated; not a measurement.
{"material": "amorphous Si₀.₇Nb₀.₃O₂.₁₅ on 4H-SiC", "family": "amorphous insulators on GaN and silicon carbide", "design": {"channel": "4H-SiC", "host": "Si", "guest": "Nb", "share": 0.3, "nitrogen": 0}, "what": "one periodic stack of amorphous Si₀.₇Nb₀.₃O₂.₁₅ and 4H-SiC(0001), with two interfaces", "formula": "Nb10C120H24O83Si143", "method": "Quenched from the melt with the learned potential PET-MAD, and partly relaxed in r²SCAN with the channel's inner planes held. The barriers use this stack's line-up, HSE06 edges for the channel, and dielectric-dependent PBE0 edges for the vibrating glass. The channel is two mirrored halves, whose backs are capped with hydrogen and face each other across a gap.", "check_against_measurements": {"summary": "Barriers for holes were compared with 18 photoemission values from three groups, mostly of simple oxides on GaN. A change of insulator within one group's values was 0.63 eV off, against 1.03 eV for predicting no change, but among the metal oxides alone it was hardly better than predicting no change. Barriers for electrons failed the same check (1.6 eV off, no better than no change), and oxynitrides, the interface's own dipole and the other properties are unchecked.", "properties": {"barrier for holes": {"bar": "missed, with an error in a change of 0.63 eV, where 0.5 was allowed and predicting no change gives 1.03", "least_change_taken_as_resolved": "0.65 eV"}}, "failed": {"barrier for electrons": "an error in a change of 1.63 eV, against a bar of 0.50 and 1.60 for predicting no change"}}, "known_limit": "Against 12 measured cases on GaN and SiC, ten of this method's conduction edges were within about 0.8 eV, as often high as low. MgO's was about 3 eV too low, and that of an oxide of Al and Ti 1.5 eV too high. So a change in the barrier for electrons between insulators was no better than predicting none.", "caveats": ["By our own rule, a cell is partly crystallised if its cations' strongest Bragg peak is over half a perfect crystal's. Glassy ones have 0.15 to 0.4 of it, and some lie between.", "The hybrid's gaps of these glasses can miss those of real films by about 2 eV either way. Silica's is 9.9 eV against a measured 8.9 (Afanas'ev and Stesmans, 2000), and MgO's barriers on GaN are 2.3 eV for holes and 0.1 for electrons, against a measured 1.2 and 2.8 (Supardan and colleagues, 2019)."], "against_photoemission": "This very pair wasn't compared. In the check's SiO₂ on 4H-SiC, the insulator's conduction edge over the channel's valence edge is 0.13 eV above one group's measured value, and the barrier for holes is 0.88 eV above one group's measured value. This design may miss by another amount.", "quench_ps": 13.8, "partly_crystallised": false, "strongest_bragg_peak_of_the_cations": 0.239, "barriers_ev": {"electrons": 1.135, "holes": 3.287}, "r2scan_gap_at_one_k_point_ev": 1.115, "largest_force_left_ev_angstrom": 0.217, "structure_from_learned_potential": {"lattice_angstrom": [[9.228, 5.328, 0.0], [-9.228, 5.328, 0.0], [0.0, 0.0, 45.715]], "sites_fractional": [["Si", 0.0036, 0.503, 0.5982], ["Si", 0.1667, 0.8338, 0.5999], ["Si", 0.9954, 0.0023, 0.6027], ["Si", 0.1691, 0.3407, 0.5997], ["Si", 0.3436, 0.6741, 0.6018], ["Si", 0.3302, 0.17, 0.6001], ["Si", 0.5015, 0.5089, 0.5999], ["Si", 0.6715, 0.8392, 0.5969], ["Si", 0.5029, 0.0068, 0.6011], ["Si", 0.6616, 0.3365, 0.5977], ["Si", 0.8302, 0.6619, 0.6004], ["Si", 0.8329, 0.1772, 0.5999], ["C", 0.1721, 0.6703, 0.5866], ["C", 0.3335, 0.0033, 0.587], ["C", 0.1635, 0.1684, 0.5872], ["C", 0.3348, 0.5055, 0.5859], ["C", 0.5025, 0.8405, 0.5858], ["C", 0.495, 0.337, 0.5857], ["C", 0.6696, 0.669, 0.5847], ["C", 0.8367, 0.0101, 0.5861], ["C", 0.6649, 0.1707, 0.5855], ["C", 0.834, 0.5004, 0.585], ["C", 0.9976, 0.8342, 0.5879], ["C", 0.0019, 0.3364, 0.5851], ["Si", 0.1683, 0.6673, 0.5449], ["Si", 0.3335, 0.0006, 0.545], ["Si", 0.1656, 0.1667, 0.5452], ["Si", 0.3336, 0.5012, 0.5447], ["Si", 0.4998, 0.8346, 0.5447], ["Si", 0.4985, 0.334, 0.5444], ["Si", 0.6672, 0.6665, 0.5441], ["Si", 0.8347, 0.0025, 0.5447], ["Si", 0.6662, 0.1667, 0.5444], ["Si", 0.8334, 0.5002, 0.5441], ["Si", 0.999, 0.8335, 0.5454], ["Si", 0.0003, 0.3334, 0.5442], ["C", 0.1667, 0.5, 0.5307], ["C", 0.3333, 0.8333, 0.5307], ["C", 0.1667, 1.0, 0.5307], ["C", 0.3333, 0.3333, 0.5307], ["C", 0.5, 0.6667, 0.5307], ["C", 0.5, 0.1667, 0.5307], ["C", 0.6667, 0.5, 0.5307], ["C", 0.8333, 0.8333, 0.5307], ["C", 0.6667, 1.0, 0.5307], ["C", 0.8333, 0.3333, 0.5307], ["C", 0.0, 0.6667, 0.5307], ["C", 0.0, 0.1667, 0.5307], ["Si", 0.1667, 0.5, 0.4893], ["Si", 0.3333, 0.8333, 0.4893], ["Si", 0.1667, 1.0, 0.4893], ["Si", 0.3333, 0.3333, 0.4893], ["Si", 0.5, 0.6667, 0.4893], ["Si", 0.5, 0.1667, 0.4893], ["Si", 0.6667, 0.5, 0.4893], ["Si", 0.8333, 0.8333, 0.4893], ["Si", 0.6667, 1.0, 0.4893], ["Si", 0.8333, 0.3333, 0.4893], ["Si", 0.0, 0.6667, 0.4893], ["Si", 0.0, 0.1667, 0.4893], ["C", 0.1667, 0.6667, 0.4755], ["C", 0.3333, 0.0, 0.4755], ["C", 0.1667, 0.1667, 0.4755], ["C", 0.3333, 0.5, 0.4755], ["C", 0.5, 0.8333, 0.4755], ["C", 0.5, 0.3333, 0.4755], ["C", 0.6667, 0.6667, 0.4755], ["C", 0.8333, 0.0, 0.4755], ["C", 0.6667, 0.1667, 0.4755], ["C", 0.8333, 0.5, 0.4755], ["C", 0.0, 0.8333, 0.4755], ["C", 0.0, 0.3333, 0.4755], ["Si", 0.1667, 0.6667, 0.4342], ["Si", 0.3333, 0.0, 0.4342], ["Si", 0.1667, 0.1667, 0.4342], ["Si", 0.3333, 0.5, 0.4342], ["Si", 0.5, 0.8333, 0.4342], ["Si", 0.5, 0.3333, 0.4342], ["Si", 0.6667, 0.6667, 0.4342], ["Si", 0.8333, 0.0, 0.4342], ["Si", 0.6667, 0.1667, 0.4342], ["Si", 0.8333, 0.5, 0.4342], ["Si", 0.0, 0.8333, 0.4342], ["Si", 0.0, 0.3333, 0.4342], ["C", 1.0, 0.5, 0.4206], ["C", 0.1667, 0.8333, 0.4206], ["C", 0.0, 0.0, 0.4206], ["C", 0.1667, 0.3333, 0.4206], ["C", 0.3333, 0.6667, 0.4206], ["C", 0.3333, 0.1667, 0.4206], ["C", 0.5, 0.5, 0.4206], ["C", 0.6667, 0.8333, 0.4206], ["C", 0.5, 1.0, 0.4206], ["C", 0.6667, 0.3333, 0.4206], ["C", 0.8333, 0.6667, 0.4206], ["C", 0.8333, 0.1667, 0.4206], ["Si", 1.0, 0.5, 0.3792], ["Si", 0.1667, 0.8333, 0.3792], ["Si", 0.0, 0.0, 0.3792], ["Si", 0.1667, 0.3333, 0.3792], ["Si", 0.3333, 0.6667, 0.3792], ["Si", 0.3333, 0.1667, 0.3792], ["Si", 0.5, 0.5, 0.3792], ["Si", 0.6667, 0.8333, 0.3792], ["Si", 0.5, 1.0, 0.3792], ["Si", 0.6667, 0.3333, 0.3792], ["Si", 0.8333, 0.6667, 0.3792], ["Si", 0.8333, 0.1667, 0.3792], ["C", 0.1667, 0.6667, 0.3654], ["C", 0.3333, 0.0, 0.3654], ["C", 0.1667, 0.1667, 0.3654], ["C", 0.3333, 0.5, 0.3654], ["C", 0.5, 0.8333, 0.3654], ["C", 0.5, 0.3333, 0.3654], ["C", 0.6667, 0.6667, 0.3654], ["C", 0.8333, 0.0, 0.3654], ["C", 0.6667, 0.1667, 0.3654], ["C", 0.8333, 0.5, 0.3654], ["C", 0.0, 0.8333, 0.3654], ["C", 0.0, 0.3333, 0.3654], ["H", 0.1667, 0.6667, 0.3419], ["H", 0.3333, 0.0, 0.3419], ["H", 0.1667, 0.1667, 0.3419], ["H", 0.3333, 0.5, 0.3419], ["H", 0.5, 0.8333, 0.3419], ["H", 0.5, 0.3333, 0.3419], ["H", 0.6667, 0.6667, 0.3419], ["H", 0.8333, 0.0, 0.3419], ["H", 0.6667, 0.1667, 0.3419], ["H", 0.8333, 0.5, 0.3419], ["H", 0.0, 0.8333, 0.3419], ["H", 0.0, 0.3333, 0.3419], ["Si", 0.9995, 0.5008, 0.0005], ["Si", 0.1659, 0.8343, 0.0008], ["Si", 0.9954, 0.996, 0.9992], ["Si", 0.1646, 0.3312, 0.0011], ["Si", 0.3299, 0.6626, 0.0016], ["Si", 0.3306, 0.1689, 0.9993], ["Si", 0.4962, 0.4978, 0.9993], ["Si", 0.6618, 0.8403, 0.0005], ["Si", 0.4924, 0.9952, 0.0021], ["Si", 0.6668, 0.3322, 0.9991], ["Si", 0.8301, 0.6708, 0.9989], ["Si", 0.8354, 0.1709, 0.0001], ["C", 0.1647, 0.6669, 0.0139], ["C", 0.33, 0.0026, 0.014], ["C", 0.1621, 0.163, 0.0134], ["C", 0.3316, 0.4969, 0.0144], ["C", 0.4949, 0.8306, 0.0155], ["C", 0.5006, 0.3334, 0.0128], ["C", 0.6625, 0.6689, 0.0121], ["C", 0.833, 0.0021, 0.0134], ["C", 0.6645, 0.1651, 0.0133], ["C", 0.8314, 0.5023, 0.0126], ["C", 0.9976, 0.8323, 0.0137], ["C", 0.0007, 0.3357, 0.0143], ["Si", 0.1661, 0.6666, 0.0553], ["Si", 0.3326, 0.0009, 0.0552], ["Si", 0.1656, 0.1655, 0.0549], ["Si", 0.3333, 0.4994, 0.0554], ["Si", 0.4994, 0.8326, 0.0559], ["Si", 0.5003, 0.3333, 0.0547], ["Si", 0.6657, 0.6669, 0.0545], ["Si", 0.8336, 0.0006, 0.0549], ["Si", 0.6664, 0.1667, 0.0549], ["Si", 0.8328, 0.5007, 0.0546], ["Si", 0.9994, 0.8331, 0.055], ["Si", 0.0003, 0.3338, 0.0554], ["C", 0.1667, 0.5, 0.0687], ["C", 0.3333, 0.8333, 0.0687], ["C", 0.1667, 1.0, 0.0687], ["C", 0.3333, 0.3333, 0.0687], ["C", 0.5, 0.6667, 0.0687], ["C", 0.5, 0.1667, 0.0687], ["C", 0.6667, 0.5, 0.0687], ["C", 0.8333, 0.8333, 0.0687], ["C", 0.6667, 1.0, 0.0687], ["C", 0.8333, 0.3333, 0.0687], ["C", 0.0, 0.6667, 0.0687], ["C", 0.0, 0.1667, 0.0687], ["Si", 0.1667, 0.5, 0.1102], ["Si", 0.3333, 0.8333, 0.1102], ["Si", 0.1667, 1.0, 0.1102], ["Si", 0.3333, 0.3333, 0.1102], ["Si", 0.5, 0.6667, 0.1102], ["Si", 0.5, 0.1667, 0.1102], ["Si", 0.6667, 0.5, 0.1102], ["Si", 0.8333, 0.8333, 0.1102], ["Si", 0.6667, 1.0, 0.1102], ["Si", 0.8333, 0.3333, 0.1102], ["Si", 0.0, 0.6667, 0.1102], ["Si", 0.0, 0.1667, 0.1102], ["C", 0.1667, 0.6667, 0.124], ["C", 0.3333, 0.0, 0.124], ["C", 0.1667, 0.1667, 0.124], ["C", 0.3333, 0.5, 0.124], ["C", 0.5, 0.8333, 0.124], ["C", 0.5, 0.3333, 0.124], ["C", 0.6667, 0.6667, 0.124], ["C", 0.8333, 0.0, 0.124], ["C", 0.6667, 0.1667, 0.124], ["C", 0.8333, 0.5, 0.124], ["C", 0.0, 0.8333, 0.124], ["C", 0.0, 0.3333, 0.124], ["Si", 0.1667, 0.6667, 0.1652], ["Si", 0.3333, 0.0, 0.1652], ["Si", 0.1667, 0.1667, 0.1652], ["Si", 0.3333, 0.5, 0.1652], ["Si", 0.5, 0.8333, 0.1652], ["Si", 0.5, 0.3333, 0.1652], ["Si", 0.6667, 0.6667, 0.1652], ["Si", 0.8333, 0.0, 0.1652], ["Si", 0.6667, 0.1667, 0.1652], ["Si", 0.8333, 0.5, 0.1652], ["Si", 0.0, 0.8333, 0.1652], ["Si", 0.0, 0.3333, 0.1652], ["C", 1.0, 0.5, 0.1789], ["C", 0.1667, 0.8333, 0.1789], ["C", 0.0, 0.0, 0.1789], ["C", 0.1667, 0.3333, 0.1789], ["C", 0.3333, 0.6667, 0.1789], ["C", 0.3333, 0.1667, 0.1789], ["C", 0.5, 0.5, 0.1789], ["C", 0.6667, 0.8333, 0.1789], ["C", 0.5, 1.0, 0.1789], ["C", 0.6667, 0.3333, 0.1789], ["C", 0.8333, 0.6667, 0.1789], ["C", 0.8333, 0.1667, 0.1789], ["Si", 1.0, 0.5, 0.2203], ["Si", 0.1667, 0.8333, 0.2203], ["Si", 0.0, 0.0, 0.2203], ["Si", 0.1667, 0.3333, 0.2203], ["Si", 0.3333, 0.6667, 0.2203], ["Si", 0.3333, 0.1667, 0.2203], ["Si", 0.5, 0.5, 0.2203], ["Si", 0.6667, 0.8333, 0.2203], ["Si", 0.5, 1.0, 0.2203], ["Si", 0.6667, 0.3333, 0.2203], ["Si", 0.8333, 0.6667, 0.2203], ["Si", 0.8333, 0.1667, 0.2203], ["C", 0.1667, 0.6667, 0.2341], ["C", 0.3333, 0.0, 0.2341], ["C", 0.1667, 0.1667, 0.2341], ["C", 0.3333, 0.5, 0.2341], ["C", 0.5, 0.8333, 0.2341], ["C", 0.5, 0.3333, 0.2341], ["C", 0.6667, 0.6667, 0.2341], ["C", 0.8333, 0.0, 0.2341], ["C", 0.6667, 0.1667, 0.2341], ["C", 0.8333, 0.5, 0.2341], ["C", 0.0, 0.8333, 0.2341], ["C", 0.0, 0.3333, 0.2341], ["H", 0.1667, 0.6667, 0.2575], ["H", 0.3333, 0.0, 0.2575], ["H", 0.1667, 0.1667, 0.2575], ["H", 0.3333, 0.5, 0.2575], ["H", 0.5, 0.8333, 0.2575], ["H", 0.5, 0.3333, 0.2575], ["H", 0.6667, 0.6667, 0.2575], ["H", 0.8333, 0.0, 0.2575], ["H", 0.6667, 0.1667, 0.2575], ["H", 0.8333, 0.5, 0.2575], ["H", 0.0, 0.8333, 0.2575], ["H", 0.0, 0.3333, 0.2575], ["O", 0.8299, 0.2103, 0.6353], ["O", 0.763, 0.7704, 0.676], ["O", 0.4115, 0.2183, 0.6901], ["O", 0.9957, 0.5127, 0.7346], ["O", 0.6062, 0.688, 0.8794], ["O", 0.8596, 0.4842, 0.9099], ["Si", 0.7261, 0.479, 0.6558], ["Si", 0.5618, 0.9225, 0.9451], ["O", 0.0657, 0.716, 0.6892], ["Si", 0.5144, 0.9903, 0.6714], ["O", 0.1617, 0.9809, 0.6784], ["O", 0.9807, 0.9739, 0.9632], ["Si", 0.7076, 0.1215, 0.8945], ["O", 0.5194, 0.1134, 0.7528], ["O", 0.1761, 0.3275, 0.9651], ["O", 0.6334, 0.3478, 0.7257], ["O", 0.8946, 0.187, 0.8091], ["Si", 0.3183, 0.6479, 0.931], ["O", 0.4253, 0.4165, 0.725], ["Si", 0.5788, 0.6333, 0.7947], ["O", 0.322, 0.1699, 0.636], ["O", 0.3916, 0.1645, 0.7975], ["O", 0.5695, 0.889, 0.7465], ["Nb", 0.3185, 0.3375, 0.9391], ["O", 0.0153, 0.8117, 0.9206], ["Si", 0.9258, 0.3649, 0.753], ["O", 0.4692, 0.9646, 0.9672], ["O", 0.0468, 0.3213, 0.7625], ["O", 0.6863, 0.8402, 0.6315], ["O", 0.1924, 0.6867, 0.9222], ["Nb", 0.3575, 0.3024, 0.8152], ["O", 0.6363, 0.0705, 0.9266], ["O", 0.3303, 0.5926, 0.7442], ["O", 0.3463, 0.8976, 0.6815], ["O", 0.866, 0.2512, 0.9039], ["O", 0.6956, 0.979, 0.8795], ["O", 0.4448, 0.2777, 0.9067], ["O", 0.5246, 0.6631, 0.7014], ["O", 0.8835, 0.0447, 0.6991], ["O", 0.967, 0.8775, 0.8101], ["Si", 0.5401, 0.2907, 0.8775], ["Nb", 0.5556, 0.7106, 0.6607], ["O", 0.3261, 0.1894, 0.9638], ["O", 0.9925, 0.4899, 0.9641], ["O", 0.9396, 0.6942, 0.8542], ["Si", 0.1661, 0.8189, 0.9304], ["O", 0.0004, 0.3307, 0.6792], ["Nb", 0.9268, 0.5186, 0.8686], ["O", 0.1678, 0.2113, 0.6801], ["O", 0.1706, 0.1718, 0.9107], ["O", 0.5131, 0.5376, 0.635], ["O", 0.6556, 0.8715, 0.9653], ["O", 0.0053, 0.4939, 0.6337], ["Si", 0.5785, 0.5651, 0.8556], ["Si", 0.4874, 0.0875, 0.7873], ["O", 0.1758, 0.3585, 0.6353], ["O", 0.6182, 0.1944, 0.8796], ["Si", 0.6349, 0.1957, 0.7265], ["Si", 0.8055, 0.276, 0.8104], ["O", 0.1664, 0.8224, 0.6354], ["Si", 0.9719, 0.8534, 0.8443], ["O", 0.308, 0.4989, 0.9198], ["O", 0.4791, 0.4539, 0.7905], ["O", 0.6329, 0.1664, 0.8075], ["O", 0.6209, 0.4852, 0.6804], ["O", 0.8173, 0.6265, 0.6361], ["O", 0.8637, 0.8929, 0.8613], ["Nb", 0.9317, 0.9363, 0.6809], ["O", 0.9708, 0.0474, 0.7696], ["O", 0.4705, 0.7922, 0.9223], ["O", 0.8354, 0.3638, 0.8408], ["O", 0.597, 0.1213, 0.6947], ["O", 0.8619, 0.3905, 0.7836], ["O", 0.2677, 0.4847, 0.6894], ["O", 0.9862, 0.0001, 0.6383], ["O", 0.6606, 0.6462, 0.8258], ["O", 0.7099, 0.7156, 0.7711], ["O", 0.7951, 0.2314, 0.7362], ["Nb", 0.4109, 0.7825, 0.7642], ["O", 0.2841, 0.9638, 0.9121], ["O", 0.4745, 0.4775, 0.9634], ["O", 0.6456, 0.3447, 0.6329], ["O", 0.6419, 0.4583, 0.8674], ["O", 0.1286, 0.9744, 0.8592], ["Si", 0.1542, 0.3496, 0.6704], ["O", 0.3983, 0.9165, 0.7929], ["Si", 0.739, 0.8535, 0.8848], ["Si", 0.0171, 0.1971, 0.7862], ["O", 0.8194, 0.4203, 0.6737], ["O", 0.8495, 0.1995, 0.965], ["O", 0.5803, 0.8886, 0.6753], ["O", 0.798, 0.8553, 0.9178], ["O", 0.4751, 0.7001, 0.7959], ["Si", 0.1873, 0.8435, 0.6697], ["O", 0.9716, 0.85, 0.7274], ["O", 0.4121, 0.4478, 0.8466], ["O", 0.5116, 0.0284, 0.6368], ["O", 0.171, 0.8385, 0.9653], ["O", 0.3973, 0.2025, 0.8553], ["Si", 0.2725, 0.1519, 0.6695], ["O", 0.3805, 0.6894, 0.6369], ["O", 0.1016, 0.5566, 0.8688], ["O", 0.2474, 0.8003, 0.742], ["O", 0.8275, 0.6922, 0.963], ["O", 0.1676, 0.2461, 0.8058], ["Nb", 0.0608, 0.7116, 0.7319], ["Si", 0.9063, 0.358, 0.6554], ["Si", 0.9009, 0.8336, 0.9411], ["O", 0.6877, 0.3343, 0.9627], ["Nb", 0.2528, 0.0907, 0.8888], ["O", 0.3238, 0.6497, 0.9665], ["Si", 0.5235, 0.3713, 0.7057], ["Nb", 0.8448, 0.3493, 0.9397], ["O", 0.9847, 0.7168, 0.7704], ["Si", 0.3816, 0.5387, 0.7165], ["Nb", 0.9108, 0.8439, 0.7683]]}, "structure_after_r2scan": {"lattice_angstrom": [[9.228, 5.328, 0.0], [-9.228, 5.328, 0.0], [0.0, 0.0, 45.715]], "sites_fractional": [["Si", 0.0051, 0.5009, 0.5976], ["Si", 0.1671, 0.831, 0.5998], ["Si", 0.9969, 0.0008, 0.6005], ["Si", 0.171, 0.3379, 0.5985], ["Si", 0.3429, 0.6704, 0.6013], ["Si", 0.3311, 0.1662, 0.5999], ["Si", 0.5018, 0.5053, 0.5994], ["Si", 0.6702, 0.8356, 0.5976], ["Si", 0.5054, 0.0033, 0.6005], ["Si", 0.6633, 0.3333, 0.5975], ["Si", 0.8312, 0.6584, 0.6001], ["Si", 0.8359, 0.1756, 0.5998], ["C", 0.1725, 0.6687, 0.5863], ["C", 0.3348, 0.0004, 0.5872], ["C", 0.1658, 0.1665, 0.5864], ["C", 0.3359, 0.503, 0.5853], ["C", 0.503, 0.8372, 0.5856], ["C", 0.4962, 0.3339, 0.5858], ["C", 0.6706, 0.6673, 0.5851], ["C", 0.8352, 0.0063, 0.5861], ["C", 0.6672, 0.1684, 0.5855], ["C", 0.8351, 0.4979, 0.5848], ["C", 0.9986, 0.8317, 0.5876], ["C", 0.0036, 0.3344, 0.5847], ["Si", 0.1685, 0.6671, 0.5448], ["Si", 0.3338, 0.9999, 0.5451], ["Si", 0.1663, 0.1665, 0.5448], ["Si", 0.334, 0.5009, 0.5445], ["Si", 0.4999, 0.834, 0.5446], ["Si", 0.4985, 0.3334, 0.5445], ["Si", 0.6674, 0.6663, 0.5443], ["Si", 0.8339, 0.0018, 0.5447], ["Si", 0.6667, 0.1664, 0.5444], ["Si", 0.8336, 0.4997, 0.544], ["Si", 0.9991, 0.8326, 0.5452], ["Si", 0.0004, 0.333, 0.5441], ["C", 0.1667, 0.5, 0.5307], ["C", 0.3333, 0.8333, 0.5307], ["C", 0.1667, 1.0, 0.5307], ["C", 0.3333, 0.3333, 0.5307], ["C", 0.5, 0.6667, 0.5307], ["C", 0.5, 0.1667, 0.5307], ["C", 0.6667, 0.5, 0.5307], ["C", 0.8333, 0.8333, 0.5307], ["C", 0.6667, 1.0, 0.5307], ["C", 0.8333, 0.3333, 0.5307], ["C", 0.0, 0.6667, 0.5307], ["C", 0.0, 0.1667, 0.5307], ["Si", 0.1667, 0.5, 0.4893], ["Si", 0.3333, 0.8333, 0.4893], ["Si", 0.1667, 1.0, 0.4893], ["Si", 0.3333, 0.3333, 0.4893], ["Si", 0.5, 0.6667, 0.4893], ["Si", 0.5, 0.1667, 0.4893], ["Si", 0.6667, 0.5, 0.4893], ["Si", 0.8333, 0.8333, 0.4893], ["Si", 0.6667, 1.0, 0.4893], ["Si", 0.8333, 0.3333, 0.4893], ["Si", 0.0, 0.6667, 0.4893], ["Si", 0.0, 0.1667, 0.4893], ["C", 0.1667, 0.6667, 0.4755], ["C", 0.3333, 0.0, 0.4755], ["C", 0.1667, 0.1667, 0.4755], ["C", 0.3333, 0.5, 0.4755], ["C", 0.5, 0.8333, 0.4755], ["C", 0.5, 0.3333, 0.4755], ["C", 0.6667, 0.6667, 0.4755], ["C", 0.8333, 0.0, 0.4755], ["C", 0.6667, 0.1667, 0.4755], ["C", 0.8333, 0.5, 0.4755], ["C", 0.0, 0.8333, 0.4755], ["C", 0.0, 0.3333, 0.4755], ["Si", 0.1667, 0.6667, 0.4342], ["Si", 0.3333, 0.0, 0.4342], ["Si", 0.1667, 0.1667, 0.4342], ["Si", 0.3333, 0.5, 0.4342], ["Si", 0.5, 0.8333, 0.4342], ["Si", 0.5, 0.3333, 0.4342], ["Si", 0.6667, 0.6667, 0.4342], ["Si", 0.8333, 0.0, 0.4342], ["Si", 0.6667, 0.1667, 0.4342], ["Si", 0.8333, 0.5, 0.4342], ["Si", 0.0, 0.8333, 0.4342], ["Si", 0.0, 0.3333, 0.4342], ["C", 1.0, 0.5, 0.4206], ["C", 0.1667, 0.8333, 0.4206], ["C", 0.0, 0.0, 0.4206], ["C", 0.1667, 0.3333, 0.4206], ["C", 0.3333, 0.6667, 0.4206], ["C", 0.3333, 0.1667, 0.4206], ["C", 0.5, 0.5, 0.4206], ["C", 0.6667, 0.8333, 0.4206], ["C", 0.5, 1.0, 0.4206], ["C", 0.6667, 0.3333, 0.4206], ["C", 0.8333, 0.6667, 0.4206], ["C", 0.8333, 0.1667, 0.4206], ["Si", 1.0, 0.5, 0.3792], ["Si", 0.1667, 0.8333, 0.3792], ["Si", 0.0, 0.0, 0.3792], ["Si", 0.1667, 0.3333, 0.3792], ["Si", 0.3333, 0.6667, 0.3792], ["Si", 0.3333, 0.1667, 0.3792], ["Si", 0.5, 0.5, 0.3792], ["Si", 0.6667, 0.8333, 0.3792], ["Si", 0.5, 1.0, 0.3792], ["Si", 0.6667, 0.3333, 0.3792], ["Si", 0.8333, 0.6667, 0.3792], ["Si", 0.8333, 0.1667, 0.3792], ["C", 0.1667, 0.6667, 0.3654], ["C", 0.3333, 0.0, 0.3654], ["C", 0.1667, 0.1667, 0.3654], ["C", 0.3333, 0.5, 0.3654], ["C", 0.5, 0.8333, 0.3654], ["C", 0.5, 0.3333, 0.3654], ["C", 0.6667, 0.6667, 0.3654], ["C", 0.8333, 0.0, 0.3654], ["C", 0.6667, 0.1667, 0.3654], ["C", 0.8333, 0.5, 0.3654], ["C", 0.0, 0.8333, 0.3654], ["C", 0.0, 0.3333, 0.3654], ["H", 0.1667, 0.6667, 0.3419], ["H", 0.3333, 0.0, 0.3419], ["H", 0.1667, 0.1667, 0.3419], ["H", 0.3333, 0.5, 0.3419], ["H", 0.5, 0.8333, 0.3419], ["H", 0.5, 0.3333, 0.3419], ["H", 0.6667, 0.6667, 0.3419], ["H", 0.8333, 0.0, 0.3419], ["H", 0.6667, 0.1667, 0.3419], ["H", 0.8333, 0.5, 0.3419], ["H", 0.0, 0.8333, 0.3419], ["H", 0.0, 0.3333, 0.3419], ["Si", 0.9992, 0.4985, 0.0006], ["Si", 0.1666, 0.8321, 0.0009], ["Si", 0.9958, 0.9938, 0.9991], ["Si", 0.1641, 0.3301, 0.0017], ["Si", 0.3299, 0.6615, 0.0014], ["Si", 0.3309, 0.1673, 0.9993], ["Si", 0.4969, 0.4967, 0.9993], ["Si", 0.6621, 0.8371, 0.0003], ["Si", 0.4946, 0.9944, 0.0014], ["Si", 0.6674, 0.3302, 0.999], ["Si", 0.8311, 0.6686, 0.9992], ["Si", 0.8354, 0.1678, 0.0003], ["C", 0.1647, 0.6649, 0.014], ["C", 0.3314, 0.0011, 0.0135], ["C", 0.1621, 0.1617, 0.0134], ["C", 0.332, 0.4963, 0.0143], ["C", 0.4952, 0.8294, 0.0151], ["C", 0.5012, 0.3321, 0.0127], ["C", 0.6632, 0.6671, 0.0121], ["C", 0.833, 0.9995, 0.0134], ["C", 0.6648, 0.1634, 0.0133], ["C", 0.8315, 0.5005, 0.0126], ["C", 0.9987, 0.8309, 0.0138], ["C", 0.0002, 0.3337, 0.0145], ["Si", 0.166, 0.6661, 0.0553], ["Si", 0.333, 0.0007, 0.055], ["Si", 0.1654, 0.165, 0.0549], ["Si", 0.3334, 0.4993, 0.0554], ["Si", 0.4992, 0.8324, 0.0556], ["Si", 0.5005, 0.333, 0.0546], ["Si", 0.6656, 0.6666, 0.0545], ["Si", 0.8336, 0.0001, 0.0549], ["Si", 0.6663, 0.1661, 0.0549], ["Si", 0.8329, 0.5003, 0.0546], ["Si", 0.9996, 0.8328, 0.055], ["Si", 0.0002, 0.3334, 0.0555], ["C", 0.1667, 0.5, 0.0687], ["C", 0.3333, 0.8333, 0.0687], ["C", 0.1667, 1.0, 0.0687], ["C", 0.3333, 0.3333, 0.0687], ["C", 0.5, 0.6667, 0.0687], ["C", 0.5, 0.1667, 0.0687], ["C", 0.6667, 0.5, 0.0687], ["C", 0.8333, 0.8333, 0.0687], ["C", 0.6667, 1.0, 0.0687], ["C", 0.8333, 0.3333, 0.0687], ["C", 0.0, 0.6667, 0.0687], ["C", 0.0, 0.1667, 0.0687], ["Si", 0.1667, 0.5, 0.1102], ["Si", 0.3333, 0.8333, 0.1102], ["Si", 0.1667, 1.0, 0.1102], ["Si", 0.3333, 0.3333, 0.1102], ["Si", 0.5, 0.6667, 0.1102], ["Si", 0.5, 0.1667, 0.1102], ["Si", 0.6667, 0.5, 0.1102], ["Si", 0.8333, 0.8333, 0.1102], ["Si", 0.6667, 1.0, 0.1102], ["Si", 0.8333, 0.3333, 0.1102], ["Si", 0.0, 0.6667, 0.1102], ["Si", 0.0, 0.1667, 0.1102], ["C", 0.1667, 0.6667, 0.124], ["C", 0.3333, 0.0, 0.124], ["C", 0.1667, 0.1667, 0.124], ["C", 0.3333, 0.5, 0.124], ["C", 0.5, 0.8333, 0.124], ["C", 0.5, 0.3333, 0.124], ["C", 0.6667, 0.6667, 0.124], ["C", 0.8333, 0.0, 0.124], ["C", 0.6667, 0.1667, 0.124], ["C", 0.8333, 0.5, 0.124], ["C", 0.0, 0.8333, 0.124], ["C", 0.0, 0.3333, 0.124], ["Si", 0.1667, 0.6667, 0.1652], ["Si", 0.3333, 0.0, 0.1652], ["Si", 0.1667, 0.1667, 0.1652], ["Si", 0.3333, 0.5, 0.1652], ["Si", 0.5, 0.8333, 0.1652], ["Si", 0.5, 0.3333, 0.1652], ["Si", 0.6667, 0.6667, 0.1652], ["Si", 0.8333, 0.0, 0.1652], ["Si", 0.6667, 0.1667, 0.1652], ["Si", 0.8333, 0.5, 0.1652], ["Si", 0.0, 0.8333, 0.1652], ["Si", 0.0, 0.3333, 0.1652], ["C", 1.0, 0.5, 0.1789], ["C", 0.1667, 0.8333, 0.1789], ["C", 0.0, 0.0, 0.1789], ["C", 0.1667, 0.3333, 0.1789], ["C", 0.3333, 0.6667, 0.1789], ["C", 0.3333, 0.1667, 0.1789], ["C", 0.5, 0.5, 0.1789], ["C", 0.6667, 0.8333, 0.1789], ["C", 0.5, 1.0, 0.1789], ["C", 0.6667, 0.3333, 0.1789], ["C", 0.8333, 0.6667, 0.1789], ["C", 0.8333, 0.1667, 0.1789], ["Si", 1.0, 0.5, 0.2203], ["Si", 0.1667, 0.8333, 0.2203], ["Si", 0.0, 0.0, 0.2203], ["Si", 0.1667, 0.3333, 0.2203], ["Si", 0.3333, 0.6667, 0.2203], ["Si", 0.3333, 0.1667, 0.2203], ["Si", 0.5, 0.5, 0.2203], ["Si", 0.6667, 0.8333, 0.2203], ["Si", 0.5, 1.0, 0.2203], ["Si", 0.6667, 0.3333, 0.2203], ["Si", 0.8333, 0.6667, 0.2203], ["Si", 0.8333, 0.1667, 0.2203], ["C", 0.1667, 0.6667, 0.2341], ["C", 0.3333, 0.0, 0.2341], ["C", 0.1667, 0.1667, 0.2341], ["C", 0.3333, 0.5, 0.2341], ["C", 0.5, 0.8333, 0.2341], ["C", 0.5, 0.3333, 0.2341], ["C", 0.6667, 0.6667, 0.2341], ["C", 0.8333, 0.0, 0.2341], ["C", 0.6667, 0.1667, 0.2341], ["C", 0.8333, 0.5, 0.2341], ["C", 0.0, 0.8333, 0.2341], ["C", 0.0, 0.3333, 0.2341], ["H", 0.1667, 0.6667, 0.2575], ["H", 0.3333, 0.0, 0.2575], ["H", 0.1667, 0.1667, 0.2575], ["H", 0.3333, 0.5, 0.2575], ["H", 0.5, 0.8333, 0.2575], ["H", 0.5, 0.3333, 0.2575], ["H", 0.6667, 0.6667, 0.2575], ["H", 0.8333, 0.0, 0.2575], ["H", 0.6667, 0.1667, 0.2575], ["H", 0.8333, 0.5, 0.2575], ["H", 0.0, 0.8333, 0.2575], ["H", 0.0, 0.3333, 0.2575], ["O", 0.8424, 0.2105, 0.6355], ["O", 0.7689, 0.766, 0.6744], ["O", 0.4137, 0.2004, 0.6899], ["O", 0.0349, 0.502, 0.7347], ["O", 0.6186, 0.673, 0.8778], ["O", 0.8685, 0.4713, 0.9095], ["Si", 0.7325, 0.4713, 0.6555], ["Si", 0.5657, 0.917, 0.9445], ["O", 0.0805, 0.7064, 0.6903], ["Si", 0.5162, 0.9832, 0.6708], ["O", 0.1513, 0.9717, 0.6781], ["O", 0.9826, 0.9704, 0.9631], ["Si", 0.7317, 0.1113, 0.8936], ["O", 0.5537, 0.0971, 0.7528], ["O", 0.1724, 0.3265, 0.9653], ["O", 0.6386, 0.3301, 0.7256], ["O", 0.9278, 0.178, 0.8097], ["Si", 0.318, 0.6451, 0.9308], ["O", 0.4306, 0.3985, 0.7245], ["Si", 0.6061, 0.6101, 0.7937], ["O", 0.3198, 0.1592, 0.636], ["O", 0.4211, 0.1465, 0.7966], ["O", 0.595, 0.8654, 0.7461], ["Nb", 0.3141, 0.3369, 0.9403], ["O", 0.0203, 0.8094, 0.921], ["Si", 0.9528, 0.3489, 0.7512], ["O", 0.4798, 0.9694, 0.966], ["O", 0.0636, 0.291, 0.7602], ["O", 0.6764, 0.8337, 0.6326], ["O", 0.1904, 0.6807, 0.9216], ["Nb", 0.3839, 0.2824, 0.814], ["O", 0.6489, 0.0594, 0.9246], ["O", 0.3415, 0.5775, 0.7428], ["O", 0.3484, 0.912, 0.6802], ["O", 0.884, 0.2451, 0.9045], ["O", 0.7233, 0.9711, 0.878], ["O", 0.4741, 0.2606, 0.9053], ["O", 0.5509, 0.6538, 0.7025], ["O", 0.8778, 0.0461, 0.6939], ["O", 0.0014, 0.8562, 0.8124], ["Si", 0.5668, 0.2771, 0.8759], ["Nb", 0.5479, 0.6957, 0.6611], ["O", 0.3244, 0.1874, 0.9638], ["O", 0.9926, 0.4855, 0.9643], ["O", 0.9861, 0.6845, 0.857], ["Si", 0.1694, 0.8153, 0.9308], ["O", 0.0257, 0.3465, 0.6789], ["Nb", 0.954, 0.4996, 0.8698], ["O", 0.1781, 0.2126, 0.68], ["O", 0.1999, 0.1855, 0.909], ["O", 0.513, 0.53, 0.6349], ["O", 0.6551, 0.8627, 0.9649], ["O", 0.0118, 0.4936, 0.6331], ["Si", 0.5982, 0.5494, 0.8546], ["Si", 0.5196, 0.0712, 0.7872], ["O", 0.1819, 0.3524, 0.6341], ["O", 0.6466, 0.1827, 0.8765], ["Si", 0.6559, 0.1868, 0.7253], ["Si", 0.8362, 0.2639, 0.8098], ["O", 0.1614, 0.8163, 0.6354], ["Si", 0.0026, 0.8377, 0.8467], ["O", 0.3076, 0.496, 0.9199], ["O", 0.5097, 0.431, 0.7894], ["O", 0.6641, 0.1504, 0.8076], ["O", 0.6232, 0.4688, 0.6802], ["O", 0.8193, 0.6192, 0.6358], ["O", 0.8814, 0.8629, 0.8624], ["Nb", 0.9294, 0.9387, 0.6763], ["O", 0.9857, 0.0191, 0.772], ["O", 0.4697, 0.7879, 0.9217], ["O", 0.8661, 0.3591, 0.8392], ["O", 0.6113, 0.1139, 0.6934], ["O", 0.8879, 0.3711, 0.7819], ["O", 0.3047, 0.491, 0.6853], ["O", 0.988, 0.0039, 0.6361], ["O", 0.686, 0.6289, 0.8252], ["O", 0.7366, 0.688, 0.7703], ["O", 0.8206, 0.2299, 0.7322], ["Nb", 0.4373, 0.7643, 0.7642], ["O", 0.2941, 0.9596, 0.9137], ["O", 0.4761, 0.4771, 0.9633], ["O", 0.65, 0.3381, 0.6328], ["O", 0.6651, 0.4459, 0.8663], ["O", 0.1526, 0.9723, 0.8612], ["Si", 0.1729, 0.3539, 0.6689], ["O", 0.4299, 0.9005, 0.793], ["Si", 0.754, 0.8371, 0.8841], ["Si", 0.0399, 0.1757, 0.7856], ["O", 0.8283, 0.4157, 0.6735], ["O", 0.8507, 0.1914, 0.9651], ["O", 0.5553, 0.8616, 0.6777], ["O", 0.7996, 0.8425, 0.9182], ["O", 0.4989, 0.673, 0.7943], ["Si", 0.1853, 0.8385, 0.6697], ["O", 0.0055, 0.8366, 0.7318], ["O", 0.4338, 0.4312, 0.8449], ["O", 0.5231, 0.0208, 0.6362], ["O", 0.1737, 0.8337, 0.9655], ["O", 0.4224, 0.1879, 0.8541], ["Si", 0.2735, 0.142, 0.6696], ["O", 0.3751, 0.6798, 0.6363], ["O", 0.1224, 0.5212, 0.8722], ["O", 0.2805, 0.7949, 0.7416], ["O", 0.8306, 0.6871, 0.9632], ["O", 0.1966, 0.2295, 0.8033], ["Nb", 0.0921, 0.7003, 0.733], ["Si", 0.9204, 0.359, 0.6553], ["Si", 0.9051, 0.8281, 0.9416], ["O", 0.6894, 0.3293, 0.9627], ["Nb", 0.2811, 0.094, 0.8896], ["O", 0.3233, 0.6495, 0.9662], ["Si", 0.5288, 0.3526, 0.7052], ["Nb", 0.8469, 0.3414, 0.9404], ["O", 0.0142, 0.6903, 0.7724], ["Si", 0.4022, 0.53, 0.7156], ["Nb", 0.9392, 0.8176, 0.7708]]}, "definitions": "The barrier for holes is the channel's valence edge less the insulator's, and that for electrons is the insulator's conduction edge less the channel's. By our own rule, the glass's valence edge passes over one filled level for every 20 anions, which in oxides usually puts it 0.2 to 0.7 eV under the highest, and with nitrogen can put it further. Its conduction edge passes over up to as many empty levels that are spread over fewer than ten atoms.", "run_times": ["r²SCAN and HSE06 on the channel's crystal (8 atoms): 8 s on 16 vCPUs (Intel Xeon).", "melt, quench and vibrations of the glass with PET-MAD, 6 runs (107 atoms): 1,964 to 2,079 s each on 4 vCPUs (AMD EPYC).", "r²SCAN relaxation of the glass in the DFT code, 6 runs (107 atoms): 195 to 845 s each on 16 vCPUs (AMD EPYC).", "levels of the glass in the DFT code, once with HSE06 and twice with dielectric-dependent PBE0, 6 runs (107 atoms): 280 to 565 s each on 16 vCPUs (AMD EPYC, Intel Xeon).", "melt and quench of the insulator on the channel with PET-MAD, 10 runs (284 atoms): 806 to 1,575 s each on 16 vCPUs (AMD EPYC, Intel Xeon).", "r²SCAN relaxation of the stack in the DFT code, 10 runs (380 atoms): 199 to 353 s each on 16 vCPUs (AMD EPYC, Intel Xeon)."]}